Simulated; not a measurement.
{"formula": "Rh2AuBe3", "space_group": "P4/mmm", "property": "Mössbauer parameters", "of": {"nucleus": "197Au"}, "method": {"name": "r²SCAN", "program": "dft", "known_error": "Those of linear gold(I) were 11 to 38% too small, and those of square-planar gold(III) up to 1.9 mm/s off, most of all where the measured one is near zero."}, "notes": ["Spin–orbit coupling is left out, which can move the gradients at and beside Au. In our tests it moved some heavy elements' by next to nothing, and Bi's in Bi₂Se₃ by over half."], "structure": {"cell": {"a": 2.841, "c": 8.363}, "sites": [["Rh", "2g", 0, 0, 0.3362], ["Au", "1a", 0, 0, 0], ["Be", "1d", 0.5, 0.5, 0.5], ["Be", "2h", 0.5, 0.5, 0.2001]], "relaxed_in": "r²SCAN", "starting_structure": "a calculated one from the Open Quantum Materials Database"}, "values": {"sites": {"Au": {"isomer_shift_mm_per_s": null, "quadrupole_splitting_mm_per_s": -2.26, "Vzz_1e21_V_per_m2": -21.3, "asymmetry": 0, "Vzz_axis": "along c (towards a neighbouring Rh)"}}}, "ground_state": {"method": "r²SCAN", "program": "dft", "energy_above_hull_meV_per_atom": 12, "magnetic_order": "none"}, "notes_on_the_results": {"notes": ["The parameters are for atoms at rest. Velocities are for the γ ray of 77.3 keV. The splitting has the sign of eQVzz, for the ground level's tabulated quadrupole moment Q of +547 mb (Stone, IAEA, INDC(NDS)-0833, 2021).", "At Au the isomer shift comes out as +2.08 mm/s.", "By Löwdin's projections in the DFT code, Au's d orbitals hold 9.52 electrons, and dxy + dx²−y² − (dxz + dyz)/2 − dz² is +0.04, with z along the axis of Vzz. These counts move charge from anions to cations, so they compare only between sites with like neighbours, and to about 0.03 electron. A positive imbalance makes Vzz more positive, but uneven p orbitals, which aren't counted, often outweigh it.", "The isomer shift is against a source in Pt, from the density at the nucleus by a straight line that is fitted to the measured shifts of 12 sites. It misses those by nearly a fifth of their range, so the shift isn't given as a value.", "The remaining notes are on the crystal's structure and ground state.", "The crystal lies 12 meV per atom above another structure of this formula, one built by analogy with a form of Mg₃Rh₂Au, in space group Cmmm."]}, "run_times": {"this_property": ["r²SCAN single point with electric field gradients (6 atoms, 5,600 k-points): 18 s on 4 vCPUs (Intel Xeon).", "r²SCAN single point with electric field gradients on a coarser k-mesh as a check (6 atoms, 2,704 k-points): 9 s on 4 vCPUs (Intel Xeon).", "r²SCAN single point (6 atoms, 1,296 k-points): 16 s on 4 vCPUs (Intel Xeon).", "Together these used 2.9 vCPU-minutes."]}}